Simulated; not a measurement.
{"formula": "Nd2Ni12P7", "space_group": "P-6", "property": "optical response and colour of a metal", "method": {"name": "r²SCAN", "program": "our DFT code", "known_error": "In our tests on 21 metals, its reflectance near 633 nm missed the measured one by 4 percentage points in the median, but by 19 to 28 in copper, TiN and AuAl₂, and in an earlier test by 38 in VN."}, "notes": ["The spectrum is that of independent particles, without local fields or spin–orbit coupling. The free electrons' damping isn't calculated, but taken as 0.1 eV. The transitions between bands are smeared by 0.1 eV, and their lifetimes, which would smooth peaks and dips, are left out.", "A reflectance is a flat surface's at normal incidence, and the colour is that of its mirror reflection in daylight. They and ε are means over polarisations. The film is free-standing and has that mean ε, and the sunlight is AM1.5G. The sphere is far smaller than the wavelength, and a value for a range is a mean over photon energy.", "The 4f electrons of Nd are held in the core, so every transition from or to them is missing.", "The lowest plasmon is taken as the first energy at which ε₁ rises through zero with an ε₂ under 2, or under 5 if that zero is sharp. The strongest peak of energy loss can lie far higher. Over 8 eV ε₁ often grazes zero, so the plasmon can be many eV wide, and another zero could have counted. Its energy hasn't been tested against measurement.", "The remaining notes are on the crystal's structure and ground state.", "Nd is calculated as trivalent, with its 4f electrons held in the core, so their moment and levels are left out. Its PAW file is pslibrary's, regenerated with an added f projector that was set by agreement with VASP."], "structure": {"cell": {"a": 9.035, "c": 3.732}, "sites": [["Nd", "1a", 0, 0, 0], ["Nd", "1d", "1/3", "2/3", 0.5], ["Ni", "3j", 0.097, 0.3933, 0], ["Ni", "3j", 0.3952, 0.2104, 0], ["Ni", "3k", 0.0453, 0.7601, 0.5], ["Ni", "3k", 0.5508, 0.1251, 0.5], ["P", "1e", "2/3", "1/3", 0], ["P", "3j", 0.0702, 0.6317, 0], ["P", "3k", 0.2689, 0.0371, 0.5]], "relaxed_in": "r²SCAN", "starting_structure": "a calculated one from the Materials Project"}, "values": {"unscreened_plasma_energy_of_free_electrons_eV": 2.02, "least_unscreened_plasma_energy_over_polarisations_eV": 1.33, "polarisation_of_plasmon_and_onset": "along c", "lowest_plasmon_eV": 18.63, "interband_onset_eV": null, "reflectance_percent": {"450 nm": 41, "550 nm": 46, "633 nm": 50, "650 nm": 50}, "permittivity_at_633_nm": {"ε1": -0.51, "ε2": 15}, "interband_ε2": {"0.5 eV": 92, "0.75 eV": 53, "1 eV": 42, "1.25 eV": 30, "1.5 eV": 20, "2 eV": 14, "3 eV": 10, "5 eV": 7.6}, "plasmonic_quality_−ε1/ε2_at_633_nm": 0.03, "colour_CIELAB": {"L*": 73, "a*": 2, "b*": 6, "C*": 7}, "sunlight_absorbed_by_an_opaque_piece_percent": 45, "daylight_through_a_10_nm_film_percent": 33, "width_of_hyperbolic_range_eV": 0.0, "absorption_of_a_small_sphere_in_water_um2_per_um3": {"400 to 700 nm": 18, "700 to 1350 nm": 6.3}, "mean_interband_ε2_from_800_to_2500_nm": 43}, "ground_state": {"method": "r²SCAN", "program": "our DFT code", "energy_above_hull_meV_per_atom": 24, "magnetic_order_without_4f_moments": "none"}, "notes_on_the_results": {"notes": ["The free electrons' plasma energy is 2.02 eV (1.3 across c and 2.9 along c). The plasmon is given for light polarised along c, where the crystal conducts best. That polarisation's ε₁ first rises through zero at 1.72 eV, but with an ε₂ of 12 that is too damped to count as a plasmon. The lowest zero that is sharp, or has little loss, is the plasmon at 18.63 eV.", "For light polarised along c, the ε₂ of the transitions between bands is already over 1 at 0.3 eV, the lowest energy that is looked at, so no onset is given. A clear window, in which it stays under 1 just above the plasmon, is looked for only where the plasmon lies under 5 eV.", "At 633 nm, by axis, ε is −2.1 + 15i across c and 2.7 + 14i along c. Depending on the polarisation, it reflects 52% across c and 45% along c, a contrast of 7 points.", "The absorption of a small sphere of it in water has no strong, clear peak between 0.5 and 5 eV, but rises to 44 μm² per μm³ by 5 eV. The sphere's plasmon needs ε₁ near −3.5 and a small ε₂.", "From 0.3 eV, the lowest energy that is looked at, to 1.00 eV, ε₁ is negative for one polarisation and positive for another, and that is the widest of several such stretches. But to count as hyperbolic it has to be larger in size than ε₂ in both, and no such range is 0.05 eV wide. Within that stretch it comes nearest at 0.47 eV, where ε is 20 + 93i across c and −25 + 114i along c."]}, "run_times": {"this_property": ["Our DFT code, r²SCAN single point with independent-particle optics (21 atoms, 300 k-points, 293 bands, k·p interpolation between the k-points): 90 s on 16 vCPUs (AMD EPYC)."]}}